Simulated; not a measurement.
{"series": "Atoms on a site of O, in monolayer BiOCl", "what_changes": "what is put in", "about": "These values are gathered from the members' own records, and the series may have further members that aren't given here. A pair of members is compared in the methods that have both. The methods disagree on it if two put it in opposite orders, each by more than any stated margin, and it's otherwise too close to tell if one is within that margin. Signs are counted likewise. A percentage is null where the mean size is within the margin. Agreement between methods doesn't show that they're right.", "quantities": [{"quantity": "the neutral defect's formation energy, with every element from its own phase, in eV", "methods_and_checks": ["Plane-wave DFT, of single defects or pairs in free-standing monolayers, in cells of 72 to 252 sites at Γ, with no spin–orbit coupling. Each charge's lowest shape and spin was searched for, and charged cells are corrected to a lone defect. HSE06, r²SCAN+rVV10 and rev-vdW-DF2 are relaxed on their own lattices. The screened hybrid, whose exact exchange follows the sheet's screening, is a single point on HSE06's structure. X_Y is X on a site of Y, v a vacancy, ad an adatom and i an interstitial. The levels missed their lab check, by about 15% of the gap against 12 that were measured on substrates, and ordered those no better than chance. HSE06's type of doping was right in 24 of 26 cases. No formation energy was checked against a measurement."], "members": [{"member": "v_O", "HSE06": 3.81, "r²SCAN+rVV10": 4.26, "rev-vdW-DF2": 3.96}, {"member": "C_O", "HSE06": 7.26, "r²SCAN+rVV10": 7.9, "rev-vdW-DF2": 7.46}, {"member": "N_O", "HSE06": 5.04, "r²SCAN+rVV10": 4.99, "rev-vdW-DF2": 4.92}, {"member": "F_O", "note": "A carrier spreads over the cell, so this value depends on the cell's size. In r²SCAN+rVV10 it moves by +0.58 eV from Γ to the zone's boundary.", "HSE06": 0.42, "r²SCAN+rVV10": 0.39, "rev-vdW-DF2": 0.18}, {"member": "P_O", "HSE06": 5.7, "r²SCAN+rVV10": 6.22, "rev-vdW-DF2": 5.91}, {"member": "S_O", "HSE06": 3.12, "r²SCAN+rVV10": 3.6, "rev-vdW-DF2": 3.44}, {"member": "Cl_O", "note": "At the charge 0 the same atoms were 0.1 eV lower as another defect, in r²SCAN+rVV10, which isn't counted.", "HSE06": 3.3, "r²SCAN+rVV10": 3.76, "rev-vdW-DF2": 3.76}, {"member": "Se_O", "HSE06": 3.77, "r²SCAN+rVV10": 4.42, "rev-vdW-DF2": 4.29}, {"member": "Te_O", "note": "At the charge 0 the same atoms were 0.8 eV lower as another defect, in HSE06, which isn't counted.", "HSE06": 5.21, "r²SCAN+rVV10": 6.04, "rev-vdW-DF2": 5.74}, {"member": "Bi_O", "note": "At the charge 0 the same atoms were 1.3 eV lower as another defect, in HSE06, which isn't counted.", "HSE06": 7.12, "r²SCAN+rVV10": 7.81, "rev-vdW-DF2": 7.34}], "agreement": {"margin": 0.1, "all methods": {"on_each_member's_sign": {"agree": 10, "disagree": 0}, "on_each_pair's_order": {"agree": 43, "disagree": 0, "too_close_to_tell": 2}}, "r²SCAN+rVV10 against HSE06": {"on_each_member's_sign": {"agree": 10, "disagree": 0}, "on_each_pair's_order": {"agree": 43, "disagree": 0, "too_close_to_tell": 2}, "mean_difference": 0.464, "mean_absolute_difference_as_percent_of_the_mean_size": 10.7, "mean_absolute_difference_in_changes_between_members_as_percent_of_their_mean_size": 13.6}, "rev-vdW-DF2 against HSE06": {"on_each_member's_sign": {"agree": 10, "disagree": 0}, "on_each_pair's_order": {"agree": 44, "disagree": 0, "too_close_to_tell": 1}, "mean_difference": 0.225, "mean_absolute_difference_as_percent_of_the_mean_size": 6.6, "mean_absolute_difference_in_changes_between_members_as_percent_of_their_mean_size": 12.4}}}, {"quantity": "the (+1/0) level, in eV above the middle of each method's own gap", "methods_and_checks": ["Plane-wave DFT, of single defects or pairs in free-standing monolayers, in cells of 72 to 252 sites at Γ, with no spin–orbit coupling. Each charge's lowest shape and spin was searched for, and charged cells are corrected to a lone defect. HSE06, r²SCAN+rVV10 and rev-vdW-DF2 are relaxed on their own lattices. The screened hybrid, whose exact exchange follows the sheet's screening, is a single point on HSE06's structure. X_Y is X on a site of Y, v a vacancy, ad an adatom and i an interstitial. The levels missed their lab check, by about 15% of the gap against 12 that were measured on substrates, and ordered those no better than chance. HSE06's type of doping was right in 24 of 26 cases. No formation energy was checked against a measurement."], "members": [{"member": "v_O", "note": "HSE06's gap is 3.77 eV. In HSE06 the charge +1 is never the lowest (negative U).", "HSE06": 0.41, "screened hybrid": 0.41, "r²SCAN+rVV10": 0.27, "rev-vdW-DF2": 0.33}, {"member": "C_O", "note": "HSE06's gap is 3.77 eV. At the charge +1, r²SCAN+rVV10 has another shape or spin than HSE06, and rev-vdW-DF2 starts from that. In HSE06 the charge +1 is never the lowest (negative U).", "HSE06": 0.33, "screened hybrid": 0.36, "r²SCAN+rVV10": 0.3, "rev-vdW-DF2": 0.25}, {"member": "N_O", "note": "HSE06's gap is 3.77 eV. In HSE06 the charge +1 is never the lowest (negative U).", "HSE06": -0.74, "screened hybrid": -1.05, "r²SCAN+rVV10": -1.28, "rev-vdW-DF2": -0.93}, {"member": "F_O", "note": "HSE06's gap is 3.77 eV. A carrier spreads over the cell, so this is a shallow, band-like level whose depth is mostly set by the cell's size, above all in the screened hybrid. In r²SCAN+rVV10 it moves by +0.58 eV from Γ to the zone's boundary. In the screened hybrid the charge 0 is never the lowest (negative U).", "HSE06": 1.72, "screened hybrid": 1.86, "r²SCAN+rVV10": 1.47, "rev-vdW-DF2": 1.25}, {"member": "P_O", "note": "HSE06's gap is 3.77 eV. In HSE06 the charge 0 is never the lowest (negative U).", "HSE06": 1.43, "screened hybrid": 1.22, "r²SCAN+rVV10": 0.96, "rev-vdW-DF2": 1.06}, {"member": "S_O", "note": "HSE06's gap is 3.77 eV. At the charge +1, r²SCAN+rVV10 has another shape or spin than HSE06, and rev-vdW-DF2 starts from that. In HSE06 the charge +1 is never the lowest (negative U).", "HSE06": -1.36, "screened hybrid": -1.37, "r²SCAN+rVV10": -1.41, "rev-vdW-DF2": -1.18}, {"member": "Cl_O", "note": "HSE06's gap is 3.77 eV. At the charge 0 the same atoms were 0.1 eV lower as another defect, in r²SCAN+rVV10, which isn't counted.", "HSE06": 1.16, "screened hybrid": 1.21, "r²SCAN+rVV10": 1.17, "rev-vdW-DF2": 1.33}, {"member": "Se_O", "note": "HSE06's gap is 3.77 eV. In HSE06 the charge +1 is never the lowest (negative U).", "HSE06": -1.06, "screened hybrid": -1.07, "r²SCAN+rVV10": -1.13, "rev-vdW-DF2": -0.92}, {"member": "Te_O", "note": "HSE06's gap is 3.77 eV. At the charge 0 the same atoms were 0.8 eV lower as another defect, in HSE06, which isn't counted.", "HSE06": -0.1, "screened hybrid": -0.16, "r²SCAN+rVV10": -0.22, "rev-vdW-DF2": -0.13}, {"member": "Bi_O", "note": "HSE06's gap is 3.77 eV. At the charge +1 the same atoms were 1.8 eV lower as another defect, in HSE06, which isn't counted. At the charge 0 the same atoms were 1.3 eV lower as another defect, in HSE06, which isn't counted. In HSE06 the charge 0 is never the lowest (negative U).", "HSE06": 0.56, "screened hybrid": 0.5, "r²SCAN+rVV10": 0.46, "rev-vdW-DF2": 0.65}], "agreement": {"margin": 0.1, "all methods": {"on_each_member's_sign": {"agree": 9, "disagree": 0, "too_close_to_tell": 1}, "on_each_pair's_order": {"agree": 40, "disagree": 2, "too_close_to_tell": 3}}, "screened hybrid against HSE06": {"on_each_member's_sign": {"agree": 9, "disagree": 0, "too_close_to_tell": 1}, "on_each_pair's_order": {"agree": 41, "disagree": 0, "too_close_to_tell": 4}, "mean_difference": -0.044, "mean_absolute_difference_as_percent_of_the_mean_size": 9.9, "mean_absolute_difference_in_changes_between_members_as_percent_of_their_mean_size": 11.5}, "r²SCAN+rVV10 against HSE06": {"on_each_member's_sign": {"agree": 9, "disagree": 0, "too_close_to_tell": 1}, "on_each_pair's_order": {"agree": 42, "disagree": 2, "too_close_to_tell": 1}, "mean_difference": -0.176, "mean_absolute_difference_as_percent_of_the_mean_size": 20.1, "mean_absolute_difference_in_changes_between_members_as_percent_of_their_mean_size": 16.3}, "rev-vdW-DF2 against HSE06": {"on_each_member's_sign": {"agree": 9, "disagree": 0, "too_close_to_tell": 1}, "on_each_pair's_order": {"agree": 41, "disagree": 1, "too_close_to_tell": 3}, "mean_difference": -0.064, "mean_absolute_difference_as_percent_of_the_mean_size": 20.3, "mean_absolute_difference_in_changes_between_members_as_percent_of_their_mean_size": 20.9}}}, {"quantity": "the (0/-1) level, in eV above the middle of each method's own gap", "methods_and_checks": ["Plane-wave DFT, of single defects or pairs in free-standing monolayers, in cells of 72 to 252 sites at Γ, with no spin–orbit coupling. Each charge's lowest shape and spin was searched for, and charged cells are corrected to a lone defect. HSE06, r²SCAN+rVV10 and rev-vdW-DF2 are relaxed on their own lattices. The screened hybrid, whose exact exchange follows the sheet's screening, is a single point on HSE06's structure. X_Y is X on a site of Y, v a vacancy, ad an adatom and i an interstitial. The levels missed their lab check, by about 15% of the gap against 12 that were measured on substrates, and ordered those no better than chance. HSE06's type of doping was right in 24 of 26 cases. No formation energy was checked against a measurement."], "members": [{"member": "v_O", "note": "HSE06's gap is 3.77 eV. In HSE06 the charge -1 is never the lowest (negative U).", "HSE06": 1.89, "screened hybrid": 1.91, "r²SCAN+rVV10": 1.78}, {"member": "C_O", "note": "HSE06's gap is 3.77 eV. In HSE06 the charge 0 is never the lowest (negative U).", "HSE06": 0.24, "screened hybrid": -0.06, "r²SCAN+rVV10": -0.29, "rev-vdW-DF2": 0.11}, {"member": "N_O", "note": "HSE06's gap is 3.77 eV. In HSE06 the charge 0 is never the lowest (negative U).", "HSE06": -1.15, "screened hybrid": -1.1, "r²SCAN+rVV10": -1.16, "rev-vdW-DF2": -1.01}, {"member": "F_O", "note": "HSE06's gap is 3.77 eV. A carrier spreads over the cell at one of the two charges, so this value depends on the cell's size. In r²SCAN+rVV10 it moves by -0.58 eV from Γ to the zone's boundary. In the screened hybrid the charge 0 is never the lowest (negative U).", "HSE06": 1.83, "screened hybrid": 1.86, "r²SCAN+rVV10": 1.95, "rev-vdW-DF2": 2.1}, {"member": "P_O", "note": "HSE06's gap is 3.77 eV. In HSE06 the charge 0 is never the lowest (negative U).", "HSE06": -0.33, "screened hybrid": -0.3, "r²SCAN+rVV10": -0.36, "rev-vdW-DF2": -0.22}, {"member": "S_O", "note": "HSE06's gap is 3.77 eV. In HSE06 the charge -1 is never the lowest (negative U).", "HSE06": 1.75, "screened hybrid": 1.8, "r²SCAN+rVV10": 1.79, "rev-vdW-DF2": 1.95}, {"member": "Cl_O", "note": "HSE06's gap is 3.77 eV. At the charge -1, r²SCAN+rVV10 has another shape or spin than HSE06, and rev-vdW-DF2 starts from that. At the charge 0 the same atoms were 0.1 eV lower as another defect, in r²SCAN+rVV10, which isn't counted.", "HSE06": 1.71, "screened hybrid": 1.81, "r²SCAN+rVV10": 1.65, "rev-vdW-DF2": 1.5}, {"member": "Se_O", "note": "HSE06's gap is 3.77 eV.", "HSE06": 1.51, "screened hybrid": 1.56, "r²SCAN+rVV10": 1.48, "rev-vdW-DF2": 1.6}, {"member": "Te_O", "note": "HSE06's gap is 3.77 eV. At the charge 0 the same atoms were 0.8 eV lower as another defect, in HSE06, which isn't counted. At the charge -1 the same atoms were 1.3 eV lower as another defect, in HSE06, which isn't counted.", "HSE06": 1.76, "screened hybrid": 1.78, "r²SCAN+rVV10": 1.63, "rev-vdW-DF2": 1.7}, {"member": "Bi_O", "note": "HSE06's gap is 3.77 eV. At the charge 0 the same atoms were 1.3 eV lower as another defect, in HSE06, which isn't counted. In HSE06 the charge 0 is never the lowest (negative U).", "HSE06": 0.3, "screened hybrid": 0.32, "r²SCAN+rVV10": 0.28, "rev-vdW-DF2": 0.4}], "agreement": {"margin": 0.1, "all methods": {"on_each_member's_sign": {"agree": 9, "disagree": 1}, "on_each_pair's_order": {"agree": 32, "disagree": 0, "too_close_to_tell": 13}}, "screened hybrid against HSE06": {"on_each_member's_sign": {"agree": 9, "disagree": 0, "too_close_to_tell": 1}, "on_each_pair's_order": {"agree": 36, "disagree": 0, "too_close_to_tell": 9}, "mean_difference": 0.007, "mean_absolute_difference_as_percent_of_the_mean_size": 5.4, "mean_absolute_difference_in_changes_between_members_as_percent_of_their_mean_size": 7.4}, "r²SCAN+rVV10 against HSE06": {"on_each_member's_sign": {"agree": 9, "disagree": 1}, "on_each_pair's_order": {"agree": 36, "disagree": 0, "too_close_to_tell": 9}, "mean_difference": -0.076, "mean_absolute_difference_as_percent_of_the_mean_size": 8.7, "mean_absolute_difference_in_changes_between_members_as_percent_of_their_mean_size": 14.0}, "rev-vdW-DF2 against HSE06": {"on_each_member's_sign": {"agree": 9, "disagree": 0}, "on_each_pair's_order": {"agree": 28, "disagree": 0, "too_close_to_tell": 8}, "mean_difference": 0.0567, "mean_absolute_difference_as_percent_of_the_mean_size": 12.4, "mean_absolute_difference_in_changes_between_members_as_percent_of_their_mean_size": 14.7}}}]}